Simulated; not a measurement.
{"formula": "Tl2PaU2Se6", "space_group": "C2/m", "property": "Bader charges", "method": {"name": "r²SCAN+rVV10, with Bader's analysis of the density", "program": "our DFT code", "known_error": "In our tests on over 100 crystals, our DFT code's and VASP's mean charges of an element differed by 0.01 e in the median, and by about 0.3 e at most, in perchlorates, where our DFT code's match a calculation with all the electrons."}, "notes": ["A Bader charge is not an oxidation state: in a salt it's usually smaller, and in an alloy it also counts how the atoms share the space.", "Our own script averages the atoms' charges, and gives any maximum of the density on a bond between two like atoms of a non-metal or metalloid to those atoms.", "The values leave out spin–orbit coupling.", "The remaining notes are on the crystal's structure and ground state.", "Few compounds of Pa have been made, so a missing competing phase is likelier than usual.", "A partly filled 5f shell has several states in r²SCAN, and a calculation can end in one that is up to 0.1 eV per atom above the lowest, with another gap and another ranking of the magnetic orders.", "The ground state's moments on protactinium and uranium are the spins alone, without the orbital moments that spin–orbit coupling brings. The real moments on protactinium and uranium, and their order, may be quite different, or they may vanish.", "r²SCAN puts the filled 5f levels of protactinium and uranium too high and the empty ones too low, so the real gap may be much wider than r²SCAN's.", "The ground state's two gaps alone don't show whether spin–orbit coupling has inverted the bands.", "With spin–orbit coupling a gap in r²SCAN+rVV10 is usually too narrow, unless the bands are inverted, so it needn't be nearer the real one than the gap without.", "r²SCAN+rVV10 can choose the wrong magnetic order, or give one to a crystal that really has none."], "caution": "The crystal's structure or ground state is in some doubt; see the notes after the results.", "structure": {"cell": {"a": 7.276, "b": 12.576, "c": 8.1, "beta": 107.57}, "sites": [["Tl", "4g", 0, 0.1684, 0], ["Pa", "2c", 0, 0, 0.5], ["U", "4h", 0, 0.3337, 0.5], ["Se", "4i", 0.2551, 0, 0.289], ["Se", "8j", 0.2338, 0.1638, 0.7093]], "relaxed_in": "r²SCAN+rVV10", "starting_structure": "a calculated one from the Alexandria database"}, "values": {"mean_charges_e": {"Tl": 0.58, "Pa": 2.03, "U": 1.84, "Se": -1.14}, "mean_basin_volumes_Å3": {"Tl": 32.5, "Pa": 21.7, "U": 22.4, "Se": 35.6}}, "ground_state": {"method": "r²SCAN+rVV10", "program": "our DFT code", "energy_above_hull_meV_per_atom": 45, "magnetic_order": "ferromagnetic", "kind_of_order_is_decided_in_this_method": false}, "notes_on_the_results": {"notes": ["The basins leave out 2% of the cell, where the density is under 0.001 electrons per bohr³.", "The remaining notes are on the crystal's structure and ground state.", "The magnetic order is undecided, since the states that were compared may fill their orbitals differently."]}, "run_times": {"this_property": ["Our DFT code, r²SCAN+rVV10 single point with Bader charges (11 atoms, 5×5×5 k-mesh, spin-polarised): 46 s on 16 vCPUs (AMD EPYC)."]}}